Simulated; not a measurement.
{"formula": "ZnCrSiO5", "space_group": "P-1", "property": "phonon spectrum", "method": {"name": "harmonic phonons by finite displacements in r²SCAN+U", "program": "Our DFT code for the forces and phonopy 4.13 for the interpolation, with our own scripts for the force constants and sums", "known_error": "In our tests of r²SCAN, 11 of 136 crystals with a measured structure had an imaginary mode, and in 7 crystals whose lowest mode was at 20i to 73i cm⁻¹, VASP's lay within 9 cm⁻¹ of it."}, "notes": ["The force constants are from frozen waves at 8 distinct wavevectors, on a superlattice that is at least 10 Å across.", "The zone's boundary is listed only where a wave doubles the cell.", "The dispersion's lines are in the reciprocal axes of the conventional cell, and run from Γ up to the wave that doubles the primitive cell. A point with * is interpolated, which is least sure for the lowest branches, and can make a real mode imaginary. Without the LO–TO splitting, its longitudinal modes may be too low at ζ = 0, and any interpolated point is less sure.", "A negative frequency is an imaginary one.", "Wavevectors q are in the reciprocal axes of the conventional cell.", "The remaining notes are on the crystal's structure and ground state.", "r²SCAN+U can choose the wrong magnetic order, or give one to a crystal that really has none."], "caution": "Some of these results are doubtful; see the notes after them.", "structure": {"cell": {"a": 5.247, "b": 5.332, "c": 6.948, "alpha": 107.31, "beta": 107.8, "gamma": 98.52}, "sites": [["Zn", "2i", 0.2626, 0.6344, 0.2412], ["Cr", "1a", 0, 0, 0], ["Cr", "1b", 0, 0, 0.5], ["Si", "2i", 0.3206, 0.6314, 0.7471], ["O", "2i", 0.0868, 0.938, 0.256], ["O", "2i", 0.1305, 0.6715, 0.8958], ["O", "2i", 0.2278, 0.7483, 0.554], ["O", "2i", 0.32, 0.3082, 0.6546], ["O", "2i", 0.3495, 0.2483, 0.1063]], "relaxed_in": "r²SCAN+U (U = 1 eV on Cr)", "starting_structure": "a calculated one from the Alexandria database"}, "values": {"has_imaginary_modes": true, "most_imaginary_frequency_cm-1": -76, "most_imaginary_at": "q = (1/2, 0, 0)", "highest_frequency_cm-1": 1022, "optical_frequencies_at_gamma_cm-1": [-54, 94, 103, 115, 135, 146, 156, 180, 197, 202, 219, 261, 275, 281, 298, 306, 313, 341, 352, 362, 380, 401, 404, 409, 415, 431, 486, 495, 507, 529, 534, 540, 560, 589, 605, 613, 699, 820, 852, 879, 906, 928, 930, 946, 977], "frequencies_at_zone_boundary_cm-1": {"q = (1/2, 0, 0)": [-76, 80, 92, 95, 114, 138, 141, 156, 179, 196, 202, 228, 232, 245, 247, 271, 273, 281, 296, 319, 339, 344, 349, 364, 391, 427, 434, 438, 439, 469, 473, 508, 528, 538, 546, 563, 581, 607, 643, 725, 827, 872, 892, 900, 925, 942, 956, 1022], "q = (1/2, 1/2, 0)": [-75, 90, 96, 111, 129, 143, 161, 175, 198, 204, 217, 222, 230, 239, 259, 266, 276, 285, 298, 307, 324, 335, 351, 365, 369, 398, 409, 410, 434, 471, 481, 529, 534, 543, 548, 566, 585, 600, 647, 699, 828, 851, 894, 898, 928, 950, 971, 1005], "q = (0, 1/2, 0)": [-61, 86, 87, 101, 105, 122, 138, 143, 161, 191, 192, 196, 219, 236, 251, 263, 280, 296, 303, 317, 319, 344, 359, 372, 380, 411, 417, 426, 457, 471, 500, 507, 525, 542, 550, 566, 591, 610, 641, 721, 824, 872, 888, 918, 928, 952, 964, 994], "q = (0, 0, 1/2)": [78, 81, 104, 107, 112, 130, 138, 155, 160, 178, 181, 214, 226, 227, 244, 246, 288, 297, 324, 324, 359, 361, 372, 373, 391, 420, 420, 429, 459, 477, 492, 513, 522, 535, 541, 555, 603, 616, 690, 701, 846, 852, 886, 900, 932, 951, 974, 974], "q = (1/2, 0, 1/2)": [80, 85, 107, 108, 129, 151, 161, 175, 175, 193, 222, 226, 231, 242, 252, 280, 293, 297, 321, 323, 341, 347, 360, 368, 388, 394, 427, 435, 443, 454, 496, 507, 520, 536, 552, 554, 612, 625, 657, 696, 834, 860, 884, 906, 935, 941, 960, 1011], "q = (1/2, 1/2, 1/2)": [81, 88, 118, 131, 131, 155, 158, 182, 200, 212, 227, 235, 248, 256, 260, 272, 280, 288, 304, 312, 327, 337, 359, 365, 377, 382, 410, 417, 467, 491, 499, 514, 531, 532, 535, 540, 609, 634, 659, 675, 837, 852, 896, 899, 935, 940, 979, 993], "q = (0, 1/2, 1/2)": [82, 84, 86, 98, 122, 137, 148, 164, 172, 172, 205, 215, 230, 236, 255, 265, 291, 300, 311, 327, 336, 337, 368, 375, 388, 396, 413, 422, 457, 471, 495, 507, 521, 535, 568, 571, 604, 617, 670, 683, 844, 851, 892, 899, 924, 932, 972, 1002]}, "dispersion_cm-1": {"(ζ, 0, 0)": {"ζ = 0": [-54, 0, 0, 0, 94, 103, 115, 135, 146, 156, 180, 197, 202, 219, 261, 275, 281, 299, 306, 313, 341, 352, 362, 379, 401, 404, 409, 415, 431, 486, 495, 507, 529, 534, 540, 560, 589, 605, 613, 699, 820, 852, 879, 906, 928, 930, 946, 977], "ζ = 1/4*": [-62, 57, 73, 96, 112, 119, 131, 142, 166, 182, 192, 194, 208, 237, 249, 263, 280, 301, 315, 330, 336, 347, 352, 366, 395, 414, 418, 429, 436, 468, 487, 507, 525, 536, 553, 555, 583, 613, 626, 710, 837, 849, 883, 904, 928, 941, 961, 987], "ζ = 1/2": [-76, 80, 92, 95, 114, 138, 141, 156, 179, 196, 202, 228, 232, 245, 247, 271, 273, 281, 296, 319, 339, 344, 349, 364, 391, 427, 434, 438, 439, 469, 473, 508, 528, 538, 546, 563, 581, 607, 643, 725, 827, 872, 892, 900, 925, 942, 956, 1022]}, "(0, ζ, 0)": {"ζ = 0": [-54, 0, 0, 0, 94, 103, 115, 135, 146, 156, 180, 197, 202, 219, 261, 275, 281, 299, 306, 313, 341, 352, 362, 379, 401, 404, 409, 415, 431, 486, 495, 507, 529, 534, 540, 560, 589, 605, 613, 699, 820, 852, 879, 906, 928, 930, 946, 977], "ζ = 1/4*": [-60, 61, 73, 95, 110, 115, 122, 130, 153, 177, 180, 197, 219, 228, 247, 269, 274, 284, 307, 320, 335, 346, 368, 384, 396, 400, 416, 417, 448, 470, 496, 507, 516, 542, 550, 565, 598, 604, 624, 710, 837, 854, 888, 905, 925, 938, 969, 975], "ζ = 3/8*": [-61, 77, 92, 96, 111, 116, 132, 141, 159, 179, 190, 208, 224, 227, 246, 270, 278, 284, 300, 318, 330, 344, 366, 374, 385, 406, 419, 422, 456, 470, 500, 506, 520, 542, 550, 566, 596, 607, 636, 717, 828, 868, 889, 913, 927, 944, 967, 988], "ζ = 1/2": [-61, 86, 87, 101, 105, 122, 138, 143, 161, 191, 192, 196, 219, 236, 251, 263, 280, 296, 303, 317, 319, 344, 359, 372, 380, 411, 417, 426, 457, 471, 500, 507, 525, 542, 550, 566, 591, 610, 641, 721, 824, 872, 888, 918, 928, 952, 964, 994]}, "(0, 0, ζ)": {"ζ = 0": [-54, 0, 0, 0, 94, 103, 115, 135, 146, 156, 180, 197, 202, 219, 261, 275, 281, 299, 306, 313, 341, 352, 362, 379, 401, 404, 409, 415, 431, 486, 495, 507, 529, 534, 540, 560, 589, 605, 613, 699, 820, 852, 879, 906, 928, 930, 946, 977], "ζ = 1/4*": [55, 60, 79, 90, 112, 127, 136, 142, 156, 166, 186, 198, 216, 239, 255, 264, 275, 286, 311, 330, 344, 355, 366, 382, 402, 406, 412, 427, 432, 485, 494, 507, 527, 536, 540, 573, 601, 608, 624, 707, 827, 857, 882, 903, 929, 942, 951, 985], "ζ = 1/2": [78, 81, 104, 107, 112, 130, 138, 155, 160, 178, 181, 214, 226, 227, 244, 246, 288, 297, 324, 324, 359, 361, 372, 373, 391, 420, 420, 429, 459, 477, 492, 513, 522, 535, 541, 555, 603, 616, 690, 701, 846, 852, 886, 900, 932, 951, 974, 974]}}, "density_of_states": {"bin_width_cm-1": 100, "percent_of_modes": [6, 16, 16, 15, 12, 12, 5, 1, 7, 10, 1], "percent_imaginary": 0.4}, "mean_frequency_cm-1": null, "zero_point_energy_meV_per_atom": null, "vibrational_entropy_J_per_K_mol_atoms": null, "isochoric_heat_capacity_J_per_K_mol_atoms": null}, "ground_state": {"method": "r²SCAN+U", "program": "our DFT code", "energy_above_hull_meV_per_atom": 90, "magnetic_order": "ferromagnetic", "kind_of_order_is_decided_in_this_method": false}, "notes_on_the_results": {"notes": ["No Born charges could be had, so the LO–TO splitting is left out near Γ, and the top of each band of modes may be too low. So may the highest frequency, and any gap between the bands may be too wide or not be real.", "There are imaginary modes at 4 of the 8 wavevectors that were calculated. The lowest calculated mode is 76i cm⁻¹ at q = (1/2, 0, 0). It has 70% of its kinetic energy on Cr and 22% on O, and moves the atoms mostly along c. Cr moves furthest. So the crystal would distort at 0 K, unless zero-point motion prevents it. Heat can make such a structure stable, which harmonic phonons can't show.", "The sums over the modes don't count as values, since they need every mode to be real. With every imaginary mode, which is 0.4% of all, taken as a real one of the same size, the sums over the zone give a mean frequency of 435 cm⁻¹, a zero-point energy of 80.9 meV per atom, and at 298 K an entropy of 16.7 and a heat capacity of 17.3 J/(K·mol of atoms). The lowest gap in the spectrum runs from 740 to 816 cm⁻¹.", "The forces are those of its calculated ferromagnetic order at 0 K.", "The remaining notes are on the crystal's structure and ground state.", "The magnetic order is undecided, since the lowest states are too close to rank with confidence.", "The gap depends on the order: in r²SCAN+U and on the same k-points, another state, with opposed spins and no net moment, has a gap that is 0.21 eV wider.", "In our tests on oxides of tetravalent or pentavalent Cr, so narrow a gap in r²SCAN with a U was typically a quarter of HSE06's. So it may be several times too narrow, though the only one that we could set against measurement was too wide."]}, "run_times": {"this_property": ["Our DFT code, r²SCAN+U single point, 232 runs (spin-polarised): from 28 s (16 atoms, 360 k-points) to 4.9 min (32 atoms, 180 k-points) on 16 vCPUs, summing to 8.7 h.", "Our DFT code, PBEsol+U single point, 10 runs (16 atoms, spin-polarised): from 17 s (45 k-points, light settings) to 42 s (72 k-points) on 4 vCPUs (Intel Xeon), summing to 4.4 min.", "Our DFT code, PBEsol+U single point, 2 runs (16 atoms, spin-polarised): 21 s (245 k-points) and 33 s (360 k-points) on 16 vCPUs (Intel Xeon).", "Our DFT code, PBEsol+U search for the lowest filling of the orbitals, 2 runs (16 atoms, 18 k-points, spin-polarised, light settings): 12 s to 1.8 min each on 4 vCPUs (Intel Xeon).", "Our DFT code, PBEsol+U relaxation (16 atoms, 120 k-points, spin-polarised, 8 steps): 36 s on 16 vCPUs (Intel Xeon).", "Our DFT code, PBEsol+U single point with band energies, 3 runs (16 atoms, 245 k-points, spin-polarised): from 25 s (bands at 392 k-points) to 32 s (bands at 30 k-points) on 16 vCPUs, summing to 85 s.", "phonopy, phonon spectrum and thermal properties from given force constants (16 atoms): 2 s on 4 vCPUs (AMD EPYC).", "phonopy, phonon density of states from given force constants (16 atoms): 2 s on 4 vCPUs (AMD EPYC).", "phonopy, phonon dispersion from given force constants (16 atoms): 2 s on 4 vCPUs (AMD EPYC).", "Together these used 140 vCPU-hours."]}}